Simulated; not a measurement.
{"formula": "Y4Fe2Ga5", "space_group": "P2/m", "property": "orbital make-up of the electronic states", "method": {"name": "r²SCAN, with Löwdin's projections of the states", "program": "our DFT code", "known_error": "In our tests on 61 crystals, our DFT code and VASP agreed within 0.05 eV on a centre and 1 point on a share nine times in ten, but another choice of orbitals often changes a share by 10 to 60% of itself, and typically moves a centre by 0.1 eV, or by 0.3 for an early metal's d and 0.7 for a metal's p."}, "notes": ["Our DFT code projects the states on free atoms' orbitals, made orthogonal by Löwdin's method, and our own script averages over energy, so counts and shares are approximate.", "A shell's centre is the mean energy of the middle 80% of its filled states, over all its element's atoms, and its marks are the means around their 10% and 90% points. Its count includes its share of the bonds, so a formally empty shell has one too.", "Energies are from the Fermi level, and states are counted down to −12 eV, or −17 for Y 4d, Ga 4s and Ga 4p. A shell may have gaps between its marks, so its centre is a mean and needn't be a level. Weight in a distant band can pull a mark far out, and the centre too.", "Densities of states are of both spins, and are converged to about 5%, except beside narrow peaks and in dips. Those at the Fermi level are averaged over about 0.1 eV, so beside a steep edge they take in its tail.", "The rest of the states lies in shells that aren't named, such as most elements' outer s, or in no orbital, as between the atoms. Most metals' empty p shells aren't projected on, so their neighbours' counts and shares take in part of that weight.", "The d shell of Y is wide enough to take in part of the neighbours' states, so its weight in the filled states and at the Fermi level can be too high.", "The remaining notes are on the crystal's structure and ground state.", "r²SCAN puts the magnetic metals Cr, Fe and Co too low in energy beside many of their compounds, so one that has been made can seem unstable, most of all where that element is among its competing phases.", "r²SCAN can give a metal moments that are too large, or that the real one lacks, and can choose the wrong order."], "caution": "The crystal's structure or ground state is in some doubt; see the notes after the results.", "structure": {"cell": {"a": 6.839, "b": 4.286, "c": 7.958, "beta": 87.96}, "sites": [["Y", "2m", 0.2396, 0, 0.6229], ["Y", "2m", 0.2833, 0, 0.1458], ["Fe", "2n", 0.4457, 0.5, 0.3758], ["Ga", "1b", 0, 0.5, 0], ["Ga", "2n", 0.092, 0.5, 0.3608], ["Ga", "2n", 0.3655, 0.5, 0.8844]], "relaxed_in": "r²SCAN", "starting_structure": "a guess, made by putting other elements into a known structure and scaling its cell"}, "values": {"filled_shells": {"Y 4d": {"electrons_per_atom": 2.0, "centre_eV": -1.94, "lower_mark_eV": -5.9, "upper_mark_eV": -0.3}, "Fe 3d": {"electrons_per_atom": 6.7, "centre_eV": -2.47, "lower_mark_eV": -3.8, "upper_mark_eV": -0.7}, "Ga 4s": {"electrons_per_atom": 1.1, "centre_eV": -6.43, "lower_mark_eV": -8.5, "upper_mark_eV": -2.7}, "Ga 4p": {"electrons_per_atom": 2.3, "centre_eV": -2.31, "lower_mark_eV": -6.2, "upper_mark_eV": -0.5}}, "states_at_the_fermi_level_per_eV_per_atom": 0.57, "mean_states_per_eV_per_atom_in_ranges_from_the_fermi_level": {"−1.5 to 0 eV": 0.81, "−0.3 to 0 eV": 0.63, "0 to 0.3 eV": 0.65, "0 to 1.5 eV": 0.67}, "shares_at_the_fermi_level_percent": {"Y 4d": 42, "Ga 4p": 26, "Fe 3d": 22, "Ga 4s": 3, "the rest": 7}, "states_at_the_fermi_level_per_eV_per_atom_of_its_element": {"Y 4d": 0.66, "Fe 3d": 0.69, "Ga 4s": 0.033, "Ga 4p": 0.33}}, "ground_state": {"method": "r²SCAN", "program": "our DFT code", "energy_above_hull_meV_per_atom": 237, "magnetic_order": "antiferromagnetic"}, "notes_on_the_results": {"notes": ["Within 1.5 eV of the Fermi level the density of states, per eV and atom and averaged over about 0.1 eV, is highest (1.04) at −1.20 eV. Within 1.5 eV of the Fermi level it is lowest (0.56) at +1.30 eV.", "The remaining notes are on the crystal's structure and ground state.", "The crystal's relaxation moved far from the starting structure."]}, "run_times": {"this_property": ["Our DFT code, r²SCAN single point with density of states (22 atoms, 128 k-points, 735-point k-mesh for the density of states, spin-polarised): 5.3 min on 16 vCPUs (AMD EPYC)."]}}